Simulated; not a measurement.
{"formula": "Pd", "space_group": "Fm-3m", "property": "sound speeds, the Debye temperature, and rough estimates of the thermal conductivity", "method": {"name": "Christoffel's equation for sound, starting from the crystal as relaxed in r²SCAN+D3", "program": "dft", "run_in": "r²SCAN+D3", "by_quantity": ["Debye temperature, longitudinal speed of sound, transverse speed of sound: r²SCAN+D3, from the elastic constants"], "in_general": "The elastic constants, from strained cells in the ground state's own method, give the speeds and the Debye temperature. Cahill's model gives the conductivity of a glass, and Slack's formula a rough one for the crystal, with no scattering calculated and the anharmonicity guessed from Poisson's ratio. In our test on 51 measured crystals, with r²SCAN's elastic constants, Slack's was typically off by a factor of 2.6, either way. The ground state's own program gives the stresses. Our own scripts fit the elastic constants to them, and apply the published formulas."}, "values": {"longitudinal_sound_speed_of_a_polycrystal_in_km/s": 4.83, "shear_sound_speed_of_a_polycrystal_in_km/s": 2.29, "Debye_mean_of_the_sound_speeds_in_km/s": 2.55, "highest_sound_speed_in_any_direction_in_km/s": 5.07, "lowest_sound_speed_in_any_direction_in_km/s": 1.84, "acoustic_impedance_of_a_polycrystal_in_MRayl": 58.1, "Debye_temperature_from_the_elastic_constants_in_K": 310, "least_lattice_thermal_conductivity_at_300_K_by_Cahill's_model_in_W/(m_K)": 0.79, "lattice_thermal_conductivity_at_300_K_by_Slack's_formula_in_W/(m_K)": null}, "structure": {"cell": {"a": 3.889}, "sites": [["Pd", "4a", 0, 0, 0]], "relaxed_in": "r²SCAN+D3", "starting_structure": "a measured one from the Crystallography Open Database"}, "notes_on_the_results": {"notes": ["Sound, from the elastic constants by the DFT code's r²SCAN+D3: in a polycrystal 4.83 km/s lengthwise and 2.29 in shear, from a bulk modulus of 197 GPa, a shear modulus of 62.9 GPa and a density of 12.02 g/cm³. Its acoustic impedance is 58.1 MRayl.", "The three waves' speeds in km/s are 4.57, 2.65 and 2.65 along a. Over all directions they range from 1.84 to 5.07.", "Debye temperature: 310 K, from a mean speed of 2.55 km/s, which is over the single crystal's directions and weights the slowest waves most.", "Cahill's model gives 0.79 W/(m K) at 300 K for the conductivity that its lattice would have as a glass, which is roughly the least that it could have.", "In r²SCAN+D3 it is a metal, whose electrons carry and scatter heat, so Slack's estimate is left out."]}, "run_times": {"this_calculation": ["r²SCAN+D3 relaxation in a fixed cell for the elastic constants, 2 runs (1 atom, 30×30×30 k-mesh, spin-polarised, 1 step): 17 to 29 s each on 16 vCPUs (AMD EPYC).", "r²SCAN+D3 relaxation in a fixed cell for the elastic constants (1 atom, 30×30×30 k-mesh, spin-polarised, 1 step): 13 s on 4 vCPUs (AMD EPYC).", "Together these used 13 vCPU-minutes."]}}